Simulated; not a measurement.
{"formula": "CaMgAuIn", "space_group": "Cmc2_1", "property": "optical response and colour of a metal", "method": {"name": "r²SCAN", "program": "dft", "known_error": "In our tests on 21 metals, its reflectance near 633 nm missed the measured one by 4 percentage points in the median, but by 19 to 28 in copper, TiN and AuAl₂, and in an earlier test by 38 in VN."}, "notes": ["The spectrum is that of independent particles, without local fields or spin–orbit coupling. The free electrons' damping isn't calculated, but taken as 0.1 eV. The transitions between bands are smeared by 0.1 eV, and their lifetimes, which would smooth peaks and dips, are left out.", "A reflectance is a flat surface's at normal incidence, and the colour is that of its mirror reflection in daylight. They and ε are means over polarisations. The film is free-standing and has that mean ε, and the sunlight is AM1.5G. The sphere is far smaller than the wavelength, and a value for a range is a mean over photon energy. The dip is the lowest clear local minimum from 390 to 750 nm, and its place is only rough.", "r²SCAN puts the filled d bands of Au too high, so any transitions from them begin too low, in a true metal by some tenths of an eV.", "The lowest plasmon is taken as the first energy at which ε₁ rises through zero with an ε₂ under 2, or under 5 if that zero is sharp. The strongest peak of energy loss can lie far higher. Over 8 eV ε₁ often grazes zero, so the plasmon can be many eV wide, and another zero could have counted. Its energy hasn't been tested against measurement."], "structure": {"cell": {"a": 4.483, "b": 10.452, "c": 7.999}, "sites": [["Ca", "4a", 0, 0.0626, 0], ["Mg", "4a", 0, 0.3451, 0.196], ["Au", "4a", 0, 0.2248, 0.5052], ["In", "4a", 0, 0.3629, 0.8067]], "relaxed_in": "r²SCAN", "starting_structure": "a calculated one from the Open Quantum Materials Database"}, "values": {"unscreened_plasma_energy_of_free_electrons_eV": 4.35, "least_unscreened_plasma_energy_over_polarisations_eV": 3.6, "polarisation_of_plasmon_and_onset": "along c", "lowest_plasmon_eV": 10.4, "interband_onset_eV": null, "reflectance_percent": {"450 nm": 60, "550 nm": 56, "633 nm": 53, "650 nm": 53}, "permittivity_at_633_nm": {"ε1": -0.93, "ε2": 18}, "dip_in_reflectance": {"wavelength_nm": 620, "reflectance_percent": 53}, "interband_ε2": {"0.5 eV": 44, "0.75 eV": 42, "1 eV": 35, "1.25 eV": 26, "1.5 eV": 18, "2 eV": 18, "3 eV": 12, "5 eV": 3.5}, "plasmonic_quality_−ε1/ε2_at_633_nm": 0.05, "colour_CIELAB": {"L*": 80, "a*": -2, "b*": -4, "C*": 5}, "sunlight_absorbed_by_an_opaque_piece_percent": 38, "daylight_through_a_10_nm_film_percent": 22, "width_of_hyperbolic_range_eV": 0.0, "absorption_of_a_small_sphere_in_water_um2_per_um3": {"400 to 700 nm": 16, "700 to 1350 nm": 6.0}, "mean_interband_ε2_from_800_to_2500_nm": 33}, "ground_state": {"method": "r²SCAN", "program": "dft", "energy_above_hull_meV_per_atom": 4, "magnetic_order": "none"}, "notes_on_the_results": {"notes": ["The free electrons' plasma energy is 4.35 eV (4.5 along a, 3.6 along b and 4.9 along c). The plasmon is given for light polarised along c, where the crystal conducts best. With the transitions between bands, the lowest plasmon lies at 10.40 eV, where that polarisation's ε₁ rises through zero and ε₂, with the free electrons' part, is 0.68.", "For light polarised along c, the ε₂ of the transitions between bands is already over 1 at 0.3 eV, the lowest energy that is looked at, so no onset is given. A clear window, in which it stays under 1 just above the plasmon, is looked for only where the plasmon lies under 5 eV.", "At 633 nm, depending on the polarisation, it reflects 54% along a, 55% along b and 51% along c, a contrast of 4 points.", "Between 0.5 and 5 eV, a small sphere of it in water absorbs with its most prominent peak at 4.76 eV, where its cross-section for each volume is 135 μm² per μm³ and ε is −3.0 + 3.0i for the polarisation that absorbs most. The sphere's plasmon needs ε₁ near −3.5 and a small ε₂.", "From 1.50 eV to 1.95 eV, ε₁ is negative for one polarisation and positive for another. But to count as hyperbolic it has to be larger in size than ε₂ in both, and no such range is 0.05 eV wide. Within that stretch it comes nearest at 1.64 eV, where ε is −4.1 + 19i along a, 2.3 + 20i along b and −7.7 + 14i along c."]}, "run_times": {"this_property": ["r²SCAN single point with independent-particle optics (8 atoms, 400 k-points, 200-point k-mesh for the optics, 116 bands, k·p interpolation between the k-points): 2.1 min on 4 vCPUs (AMD EPYC)."]}}